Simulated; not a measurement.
{"material": "amorphous GeO₂", "defect": "P in place of Ge", "method": "These results are calculated by density functional theory, in the hybrid HSE06 unless a key names another functional. The film is modelled by 6 periodic cells, with no surface, which were chosen from 11 for a low energy and a wide gap. First the learned potential PET-MAD-S 1.6 quenched them from the melt at about 60 K/ps, with springs to keep hot anions from pairing. r²SCAN then aged each by keeping whichever of over 100 local disturbances lowered it, and r²SCAN+rVV10 relaxed it to zero stress. Plain r²SCAN then relaxed its atoms once more. Each site is a random Ge atom of a cell. The film only relaxes about the defect, and isn't melted or annealed with it, so an impurity that was there during growth may be bonded otherwise. Our plane-wave PAW DFT code relaxed each charge at fixed volume and spin, first in r²SCAN (500 eV) from distorted starts and from the neighbouring charges' structures, and then in HSE06 (450 eV) from the best of those, at the k-point (¼, ¼, ¼), with Γ too for the band edges. Spin–orbit coupling and zero-point motion are left out. Charged cells have Kumagai and Oba's correction, and vertical levels that of Gake et al., both in our own code, with the film's dielectric constants from perturbation theory in r²SCAN, at Γ in one to three of its cells.", "known_error": "In our tests, mostly on vacancies, H and main-group guests in oxides and nitrides, a site's thermodynamic level in HSE06 moved by 0.05 eV in VASP at the same structures (root mean square), by 0.2 in a cell four times as large, and by 0.2 with 60% more starts, which moved a mean of six sites by 0.1. Most hardly moved, and a few by 1 eV or more. Those starts moved HSE06's vertical levels by 0.4 eV, and formation energies in both HSE06 and r²SCAN by 0.2, apart from two sites in Si₃N₄. Where we compared them, HSE06's gaps of such cells lay from about 1.5 eV under measured ones (SiO₂ and AlN) to about 1 over (Nb₂O₅), so whether a level near an edge is in a real film's gap isn't settled.", "check_against_measurements": "In HSE06, eleven vertical levels in amorphous oxides were 0.9 eV from measured absorption, photoemission and detrapping energies (root mean square), which misses our bar of 0.6, though an absorption also has the attraction that these leave out. The error in a change was 1.2 eV, against 2.1 for predicting none. HSE06's thermodynamic levels in two silicate glasses failed against redox potentials in melts: under 80% of pairs were in order, and changes were worse than predicting none. A melt compensates each charge and these cells don't, and the errors follow the defect's charge, by about 1 eV for each unit.", "definitions": "A level is the Fermi level at which two relaxed charges are equal in energy, whatever barrier lies between them. A vertical level keeps the atoms of its first charge, and has no attraction between electron and hole. Each method's edges are its own highest filled and lowest empty levels of the same cell with nothing added. They can be tail states, and they and the film's own traps can lie on the miscoordinated atoms that a fast quench leaves. U is the level at which a charge gains an electron less that at which it loses one. It is given only at sites where every carrier is on or beside the defect, and the spin on the P changes in both steps with no bond between anions made or broken, so its mean needn't be the difference of the mean levels. A carrier counts as spread if under about half of it lies in a sphere of 15 atoms' volume. So small a cell can't hold a shallow, hydrogen-like state. A state with no unpaired electron is spin-restricted. Each method has its own state of each charge, which is the lowest that it found, except that one with a spread carrier has to be 0.7 eV lower to count, and one with a carrier trapped elsewhere 0.5 eV. Charges that weren't tried can be lower, as the film itself can trap further carriers. A bond is any contact within 0.45 Å of the covalent radii's sum that no third atom bridges at over 80°. Formation energies have the Fermi level at the method's own valence edge, and exchange atoms with black P and Ge. They leave out what the glass itself gained, where undoing the defect shows a gain. If the P held all the change, its formal valence would be the charge plus 4. An atom's spin or share is that in its Voronoi cell.", "charges_tried": ["+1", "0", "−1"], "site": "5 of 6", "place_angstrom": [1.78, 11.07, 4.94], "bonds_of_the_Ge_that_was_there_in_r2scan": "O at 1.73, O at 1.74, O at 1.75, O at 1.75 Å", "the_host_cells_atoms_by_number_of_bonds_in_r2scan": {"Ge": {"4": 36}, "O": {"2": 72}}, "structure_before_relaxing_made_from_the_r2scan_host": {"lattice_angstrom": [[12.326, -0.205, -0.277], [-0.206, 11.805, -0.128], [-0.279, -0.127, 11.4]], "positions_angstrom": {"Ge1": [4.34, 6.1, 3.84], "Ge2": [3.3, 0.14, 9.24], "Ge3": [2.19, 4.35, 8.9], "Ge4": [5.08, 2.06, 2.57], "Ge5": [4.16, 5.97, 7.0], "Ge6": [8.89, 7.92, 3.61], "Ge7": [11.45, 9.47, 8.55], "Ge8": [5.05, 1.23, 6.77], "Ge9": [4.36, 2.43, 10.8], "Ge10": [7.1, 5.72, 4.65], "Ge11": [1.97, 9.57, 7.82], "Ge12": [6.59, 3.94, 7.17], "Ge13": [1.63, 4.59, 3.51], "Ge14": [11.07, 9.94, 3.8], "Ge15": [8.91, 7.89, 9.43], "Ge16": [0.25, 2.47, 1.56], "Ge17": [8.96, 4.91, 8.85], "Ge18": [4.72, 11.15, 3.91], "Ge19": [4.97, 8.71, 7.75], "Ge20": [1.49, 6.27, 11.2], "Ge21": [6.52, 8.93, 5.05], "Ge22": [4.21, 7.78, 1.2], "Ge23": [-0.07, 11.8, -0.16], "Ge24": [9.91, 2.14, 8.42], "Ge25": [0.57, 1.84, 8.25], "Ge26": [-0.16, 6.57, 2.27], "Ge27": [1.33, 9.04, 0.97], "Ge28": [6.85, 10.15, 9.62], "Ge29": [10.08, 4.5, 0.68], "Ge30": [7.22, 1.48, 10.13], "Ge31": [10.77, -0.15, 6.56], "Ge32": [2.85, 2.35, 4.96], "Ge33": [10.52, 0.23, 1.87], "Ge34": [8.05, 2.21, 1.78], "Ge35": [7.4, 8.48, 0.58], "O36": [3.23, 10.33, 4.32], "O37": [3.37, 3.57, 9.93], "O38": [3.03, 5.42, 2.92], "O39": [0.95, 1.52, 0.26], "O40": [9.11, 6.57, 8.31], "O41": [0.83, 5.72, 1.1], "O42": [0.9, 7.92, 10.92], "O43": [11.26, 3.22, 0.68], "O44": [4.82, 0.31, 2.57], "O45": [10.51, 10.1, 7.22], "O46": [8.13, 7.38, 10.91], "O47": [8.25, 8.95, 4.89], "O48": [11.92, 1.11, 2.44], "O49": [7.26, 4.5, 8.68], "O50": [7.61, 4.64, 5.91], "O51": [4.96, 4.43, 6.87], "O52": [0.27, 5.69, 3.72], "O53": [1.84, 3.76, 5.03], "O54": [7.19, -0.01, 9.24], "O55": [3.48, 6.52, 0.2], "O56": [4.59, 0.12, 8.04], "O57": [5.86, 2.55, 9.88], "O58": [3.05, 9.11, 1.33], "O59": [0.45, 8.76, 8.11], "O60": [2.81, 5.73, 8.04], "O61": [5.49, 0.42, 5.3], "O62": [8.57, 6.21, 3.86], "O63": [5.26, 9.51, 9.26], "O64": [1.95, 0.91, 4.52], "O65": [11.51, 1.82, 9.05], "O66": [6.77, 2.4, 2.94], "O67": [8.04, 8.41, 2.18], "O68": [6.19, 7.2, 5.11], "O69": [1.93, 1.17, 9.05], "O70": [0.47, 10.14, 4.3], "O71": [5.85, 9.59, 6.51], "O72": [3.6, 6.4, 5.4], "O73": [4.69, 7.49, 2.85], "O74": [10.52, 8.55, 9.69], "O75": [5.76, 5.04, 3.75], "O76": [10.76, 0.04, 0.12], "O77": [9.85, 3.79, 7.83], "O78": [0.74, 10.65, 0.89], "O79": [4.7, 2.92, 1.1], "O80": [6.48, 2.19, 7.13], "O81": [3.96, 0.72, 10.73], "O82": [5.35, 7.01, 7.78], "O83": [0.32, 8.25, 2.21], "O84": [8.77, 2.19, 9.74], "O85": [7.5, 10.12, -0.07], "O86": [5.73, 8.04, 0.39], "O87": [-0.04, 0.96, 6.87], "O88": [5.91, 9.89, 3.72], "O89": [9.18, 1.11, 2.51], "O90": [10.6, 8.24, 3.83], "O91": [9.54, 0.94, 7.18], "O92": [7.43, 1.29, 0.43], "O93": [7.95, 9.15, 8.67], "O94": [2.52, 10.31, 9.31], "O95": [3.27, 8.54, 7.31], "O96": [9.59, 4.95, 10.46], "O97": [1.19, 3.42, 7.83], "O98": [1.78, 10.89, 6.68], "O99": [1.07, 5.17, 9.96], "O100": [1.54, 3.29, 2.34], "O101": [10.51, 5.95, 1.6], "O102": [3.54, 2.09, 6.54], "O103": [10.4, 10.38, 2.26], "O104": [-0.26, 11.12, 9.6], "O105": [10.32, 11.2, 4.77], "O106": [8.61, 3.82, 1.36], "O107": [4.12, 2.75, 3.84], "P108": [1.78, 11.07, 4.94]}}, "gap_in_hse06_ev": 5.19, "gap_in_r2scan_ev": 3.9, "levels": [{"charges": "+1/0", "above_valence_edge_in_hse06_ev": 4.5, "below_conduction_edge_in_hse06_ev": 0.69, "above_valence_edge_in_r2scan_ev": 3.43, "notes_on_hse06": ["Here a carrier lies mainly on the film's atoms beyond the defect's first neighbours at charge 0, in a trap that the film has anyway or that the defect made."]}, {"charges": "0/−1", "above_valence_edge_in_hse06_ev": 3.82, "below_conduction_edge_in_hse06_ev": 1.37, "above_valence_edge_in_r2scan_ev": 2.96, "notes_on_hse06": ["Here a carrier lies mainly on the film's atoms beyond the defect's first neighbours at charge 0 and −1, in a trap that the film has anyway or that the defect made."]}, {"charges": "+1/−1", "above_valence_edge_in_hse06_ev": 4.16, "below_conduction_edge_in_hse06_ev": 1.03, "above_valence_edge_in_r2scan_ev": 3.2, "notes_on_hse06": ["Here a carrier lies mainly on the film's atoms beyond the defect's first neighbours at charge −1, in a trap that the film has anyway or that the defect made."]}], "states_in_hse06": [{"charge": "+1", "unpaired_electrons": 0, "lowest_of_the_charges_tried_at_fermi_levels": "below 4.16 eV", "formation_energy_in_r2scan_ev": -3.96, "correction_included_in_hse06_ev": 0.24, "bonds_of_the_added_P": "O at 1.53, O at 1.53, O at 1.53, O at 1.54 Å", "unpaired_electrons_tried_in_either_method": [0], "starts": {"HSE06": 1, "r²SCAN": 8}, "largest_force_ev_per_angstrom": 0.031, "relaxed_positions_of_atoms_that_moved_over_0.15_angstrom": {"Ge6": [8.93, 8.05, 3.71], "Ge16": [0.17, 2.55, 1.41], "Ge17": [8.84, 4.92, 8.99], "Ge35": [7.47, 8.6, 0.71], "O36": [3.06, 10.42, 4.24], "O38": [3.13, 5.19, 2.96], "O40": [9.05, 6.57, 8.49], "O41": [1.0, 5.79, 1.14], "O43": [11.38, 3.43, 0.36], "O45": [10.37, 10.27, 7.29], "O46": [8.27, 7.55, 11.09], "O48": [11.69, 1.38, 2.35], "O51": [5.02, 4.42, 6.7], "O53": [1.72, 3.58, 4.96], "O59": [0.36, 8.93, 7.88], "O64": [1.94, 0.71, 4.69], "O67": [8.19, 8.68, 2.28], "O70": [0.6, 10.27, 4.41], "O77": [9.92, 3.9, 8.05], "O86": [5.85, 8.0, 0.57], "O88": [5.77, 9.76, 3.8], "O89": [9.0, 0.75, 2.44], "O90": [10.64, 8.36, 4.0], "O91": [9.57, 1.15, 7.08], "O92": [7.35, 1.49, 0.44], "O96": [9.0, 4.86, 10.71], "O98": [1.93, 10.84, 6.44], "O103": [10.72, 10.42, 2.26], "O106": [8.91, 3.64, 1.78], "O107": [4.05, 2.56, 3.81]}}, {"charge": "0", "unpaired_electrons": 1, "carriers": "some trapped elsewhere in the film", "formation_energy_in_r2scan_ev": -0.53, "bonds_of_the_added_P": "O at 1.50, O at 1.53, O at 1.55, O at 1.55 Å", "atoms_with_most_spin": [{"atom": "Ge14", "spin": 0.51, "from_the_added_atom_angstrom": 3.3, "bonds": "O at 1.76, O at 1.82, O at 1.93, O at 2.28 Å"}, {"atom": "O105", "spin": 0.14, "from_the_added_atom_angstrom": 3.8, "bonds": "Ge at 1.72, Ge at 1.82 Å"}, {"atom": "O90", "spin": 0.14, "from_the_added_atom_angstrom": 4.9, "bonds": "Ge at 1.74, Ge at 1.96, Ge at 2.28 Å"}], "other_minima": [{"uncorrected_energy_over_this_in_hse06_ev": 1.69, "unpaired_electrons": 1, "carriers": "on or beside the defect"}], "unpaired_electrons_tried_in_either_method": [1], "starts": {"HSE06": 2, "r²SCAN": 12}, "largest_force_ev_per_angstrom": 0.012, "relaxed_positions_of_atoms_that_moved_over_0.15_angstrom": {"Ge1": [4.19, 6.06, 3.91], "Ge3": [2.18, 4.48, 9.07], "Ge6": [8.95, 7.57, 3.31], "Ge10": [6.98, 5.62, 4.61], "Ge11": [2.04, 9.64, 7.66], "Ge13": [1.39, 4.61, 3.5], "Ge14": [11.11, 9.83, 4.05], "Ge19": [5.07, 8.75, 7.6], "Ge20": [1.31, 6.24, 11.47], "Ge21": [6.7, 8.83, 4.92], "Ge25": [0.58, 1.99, 8.3], "Ge26": [-0.46, 6.77, 2.57], "Ge31": [10.83, 0.01, 6.54], "Ge33": [10.56, 0.09, 2.04], "Ge35": [7.32, 8.37, 0.45], "O38": [2.84, 5.44, 3.05], "O41": [0.56, 5.83, 1.35], "O42": [0.86, 7.9, 11.07], "O45": [10.58, 10.25, 7.21], "O46": [8.09, 7.37, 10.74], "O47": [8.42, 8.7, 4.6], "O51": [4.87, 4.43, 7.04], "O52": [0.07, 5.67, 3.88], "O53": [1.66, 3.63, 4.96], "O55": [3.32, 6.42, 0.4], "O59": [0.5, 8.9, 7.94], "O60": [2.79, 5.86, 8.22], "O62": [8.39, 5.95, 3.66], "O63": [5.29, 9.54, 9.11], "O64": [2.02, 0.75, 4.6], "O67": [7.98, 8.23, 2.02], "O70": [0.68, 10.37, 4.22], "O71": [6.1, 9.53, 6.41], "O74": [10.57, 8.51, 9.54], "O75": [5.56, 4.95, 3.86], "O76": [10.78, -0.12, 0.28], "O83": [0.51, 8.27, 2.41], "O85": [7.37, 10.03, -0.12], "O86": [5.67, 7.85, 0.35], "O87": [0.02, 1.1, 6.91], "O89": [9.14, 0.95, 2.55], "O90": [10.68, 7.7, 3.37], "O94": [2.51, 10.38, 9.14], "O95": [3.37, 8.71, 7.09], "O97": [1.22, 3.56, 7.94], "O98": [1.84, 10.91, 6.38], "O99": [1.02, 5.11, 10.19], "O101": [10.33, 5.93, 1.61], "O103": [10.51, 10.26, 2.45], "O105": [10.46, 11.38, 4.75], "O107": [4.03, 2.64, 3.76]}}, {"charge": "−1", "unpaired_electrons": 0, "carriers": "some trapped elsewhere in the film", "lowest_of_the_charges_tried_at_fermi_levels": "above 4.16 eV", "formation_energy_in_r2scan_ev": 2.44, "correction_included_in_hse06_ev": 0.36, "bonds_of_the_added_P": "O at 1.47, O at 1.54, O at 1.56, O at 1.57 Å", "trapped_pairs": [{"what": "a pair of electrons", "mainly_on": [{"atom": "Ge14", "share": 0.48, "from_the_added_atom_angstrom": 3.4, "bonds": "O at 1.84, O at 1.93, O at 2.17 Å"}, {"atom": "O105", "share": 0.15, "from_the_added_atom_angstrom": 3.9, "bonds": "Ge at 1.69, Ge at 1.93 Å"}]}], "unpaired_electrons_tried_in_either_method": [0, 2], "starts": {"HSE06": 1, "r²SCAN": 21}, "largest_force_ev_per_angstrom": 0.016, "relaxed_positions_of_atoms_that_moved_over_0.15_angstrom": {"Ge1": [4.15, 6.06, 3.94], "Ge3": [2.2, 4.48, 9.1], "Ge5": [4.08, 6.02, 7.12], "Ge6": [8.91, 7.5, 3.27], "Ge7": [11.45, 9.63, 8.46], "Ge10": [6.93, 5.6, 4.6], "Ge11": [1.99, 9.7, 7.61], "Ge13": [1.37, 4.58, 3.47], "Ge14": [11.06, 9.77, 4.33], "Ge18": [4.88, 11.16, 3.91], "Ge19": [5.02, 8.79, 7.58], "Ge20": [1.31, 6.15, 11.56], "Ge21": [6.69, 8.8, 4.92], "Ge23": [-0.1, 11.65, 0.02], "Ge25": [0.59, 2.03, 8.31], "Ge26": [-0.53, 6.67, 2.63], "Ge27": [1.33, 8.93, 1.19], "Ge31": [10.79, 0.14, 6.5], "Ge33": [10.58, -0.01, 2.21], "Ge34": [8.11, 2.04, 1.82], "Ge35": [7.31, 8.37, 0.43], "O36": [3.3, 10.48, 4.37], "O38": [2.8, 5.46, 3.06], "O39": [0.89, 1.38, 0.36], "O41": [0.6, 5.71, 1.45], "O42": [0.82, 7.8, 11.15], "O43": [11.25, 3.12, 0.55], "O45": [10.49, 10.43, 7.28], "O46": [8.07, 7.38, 10.71], "O47": [8.39, 8.59, 4.61], "O48": [11.85, 1.14, 2.57], "O51": [4.87, 4.47, 7.06], "O52": [-0.01, 5.54, 3.9], "O53": [1.72, 3.65, 4.96], "O55": [3.33, 6.36, 0.42], "O59": [0.44, 9.0, 7.9], "O60": [2.79, 5.89, 8.27], "O62": [8.24, 5.9, 3.54], "O63": [5.25, 9.6, 9.1], "O64": [2.13, 0.77, 4.56], "O67": [7.99, 8.24, 2.0], "O70": [0.81, 10.39, 4.14], "O71": [6.05, 9.53, 6.38], "O72": [3.49, 6.4, 5.53], "O74": [10.54, 8.58, 9.51], "O75": [5.48, 4.91, 3.93], "O76": [10.78, -0.2, 0.42], "O78": [0.83, 10.56, 0.99], "O83": [0.5, 8.14, 2.48], "O85": [7.34, 10.03, -0.14], "O86": [5.65, 7.84, 0.36], "O87": [0.03, 1.17, 6.92], "O89": [9.13, 0.89, 2.59], "O90": [10.62, 7.46, 3.37], "O91": [9.55, 1.16, 7.18], "O94": [2.49, 10.42, 9.11], "O95": [3.32, 8.72, 7.09], "O97": [1.25, 3.6, 7.94], "O98": [1.88, 10.98, 6.36], "O99": [1.04, 5.04, 10.26], "O101": [10.34, 5.82, 1.52], "O103": [10.49, 10.17, 2.62], "O105": [10.42, 11.55, 4.73], "O106": [8.63, 3.61, 1.26], "P108": [1.93, 11.08, 4.8]}}]}